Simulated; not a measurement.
{"formula": "NaCaTmF6", "space_group": "P3", "property": "band gap", "method": {"name": "HSE06, without phonons or spin–orbit coupling", "program": "our DFT code"}, "notes": ["HSE06's band edges were sought on its k-mesh, at points where the ground state's bands lie at or near their edges, and where its own levels pointed to a narrower gap. So a place that symmetry doesn't fix is usually taken from those bands, and is only rough.", "Real 4f levels can lie within the gap, and absorb light below it.", "Coordinates of k are in the reciprocal axes of the conventional cell.", "The remaining notes are on the crystal's structure and ground state.", "Tm is calculated as trivalent, with its 4f electrons held in the core, so their moment and levels are left out. Its PAW file is pslibrary's, regenerated with an added f projector that was set by agreement with VASP.", "Tm's empty 4f level may really lie below the conduction band, and narrow the gap."], "values": {"band_gap_eV": 9.92, "gap_type": "indirect, but nearly direct", "valence_top_at": "near k = (0.51, −0.02, 0.36)", "conduction_bottom_at": "Γ", "least_direct_gap_eV": 9.94, "least_direct_gap_at": "Γ"}, "structure": {"cell": {"a": 5.923, "c": 3.486}, "sites": [["Na", "1a", 0, 0, 0], ["Ca", "1b", "1/3", "2/3", 0.2189], ["Tm", "1c", "2/3", "1/3", 0.7081], ["F", "3d", 0.0669, 0.6846, 0.7148], ["F", "3d", 0.4026, 0.0966, 0.2106]], "relaxed_in": "r²SCAN", "starting_structure": "a calculated one, made by putting other elements into a structure from the Materials Project or the Crystallography Open Database and relaxing it with the learned potential PET-OMat"}, "ground_state": {"method": "r²SCAN", "program": "our DFT code", "energy_above_hull_meV_per_atom": 0, "band_gap_eV": 8.56, "magnetic_order_without_4f_moments": "none"}, "notes_on_the_results": {"on_the_method": {"known_error": "In our tests on 19 halides to which it gave over 6 eV, HSE06 was 2 eV narrower than the measured gap on average."}}, "run_times": {"this_property": ["Our DFT code, HSE06 single point with band energies (9 atoms, 48 k-points, bands at 1 k-point): 18 s on 16 vCPUs (Intel Xeon)."]}}